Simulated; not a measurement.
{"formula": "CuPdRhSe4", "space_group": "Imma", "property": "optical response and colour of a metal", "method": {"name": "r²SCAN", "program": "dft", "known_error": "In our tests on 21 metals, its reflectance near 633 nm missed the measured one by 4 percentage points in the median, but by 19 to 28 in copper, TiN and AuAl₂, and in an earlier test by 38 in VN."}, "notes": ["The spectrum is that of independent particles, without local fields or spin–orbit coupling. The free electrons' damping isn't calculated, but taken as 0.1 eV. The transitions between bands are smeared by 0.1 eV, and their lifetimes, which would smooth peaks and dips, are left out.", "A reflectance is a flat surface's at normal incidence, and the colour is that of its mirror reflection in daylight. They and ε are means over polarisations. The film is free-standing and has that mean ε, and the sunlight is AM1.5G. The sphere is far smaller than the wavelength, and a value for a range is a mean over photon energy. The dip is the lowest clear local minimum from 390 to 750 nm, and its place is only rough.", "The lowest plasmon is taken as the first energy at which ε₁ rises through zero with an ε₂ under 2, or under 5 if that zero is sharp. The strongest peak of energy loss can lie far higher. Over 8 eV ε₁ often grazes zero, so the plasmon can be many eV wide, and another zero could have counted. Its energy hasn't been tested against measurement."], "structure": {"cell": {"a": 7.329, "b": 7.381, "c": 10.355}, "sites": [["Cu", "4e", 0, 0.25, 0.6277], ["Pd", "4a", 0, 0, 0], ["Rh", "4c", 0.25, 0.25, 0.25], ["Se", "8h", 0, 0.022, 0.2433], ["Se", "8i", 0.2341, 0.25, 0.0103]], "relaxed_in": "r²SCAN", "starting_structure": "a calculated one from the Alexandria database"}, "values": {"unscreened_plasma_energy_of_free_electrons_eV": 1.3, "least_unscreened_plasma_energy_over_polarisations_eV": 1.18, "polarisation_of_plasmon_and_onset": "along a", "lowest_plasmon_eV": 19.26, "interband_onset_eV": null, "reflectance_percent": {"450 nm": 52, "550 nm": 48, "633 nm": 46, "650 nm": 46}, "permittivity_at_633_nm": {"ε1": 8.3, "ε2": 16}, "dip_in_reflectance": {"wavelength_nm": 650, "reflectance_percent": 46}, "interband_ε2": {"0.5 eV": 17, "0.75 eV": 14, "1 eV": 16, "1.25 eV": 22, "1.5 eV": 21, "2 eV": 17, "3 eV": 11, "5 eV": 4.9}, "colour_CIELAB": {"L*": 75, "a*": 0, "b*": -4, "C*": 4}, "sunlight_absorbed_by_an_opaque_piece_percent": 52, "daylight_through_a_10_nm_film_percent": 24, "width_of_hyperbolic_range_eV": 0.0, "absorption_of_a_small_sphere_in_water_um2_per_um3": {"400 to 700 nm": 15, "700 to 1350 nm": 4.1}, "mean_interband_ε2_from_800_to_2500_nm": 18}, "ground_state": {"method": "r²SCAN", "program": "dft", "energy_above_hull_meV_per_atom": 0, "magnetic_order": "none"}, "notes_on_the_results": {"notes": ["The free electrons' plasma energy is 1.30 eV (1.4 along a, 1.3 along b and 1.2 along c). The plasmon is given for light polarised along a, where the crystal conducts best. That polarisation's ε₁ first rises through zero at 0.20 eV, but with an ε₂ of 35 that is too damped to count as a plasmon. The lowest zero that is sharp, or has little loss, is the plasmon at 19.26 eV.", "Up to 8 eV, the mean ε₂ of the transitions between bands has local peaks of 21 at 1.4 eV and 5.6 at 6.3 eV. For light polarised along a, the ε₂ of the transitions between bands is already over 1 at 0.3 eV, the lowest energy that is looked at, so no onset is given. A clear window, in which it stays under 1 just above the plasmon, is looked for only where the plasmon lies under 5 eV.", "At 633 nm, depending on the polarisation, it reflects 46% along a, 47% along b and 44% along c, a contrast of 3 points.", "The absorption of a small sphere of it in water has no strong, clear peak between 0.5 and 5 eV, but rises to 66 μm² per μm³ by 5 eV. The sphere's plasmon needs ε₁ near −3.5 and a small ε₂.", "From 4.46 eV to 4.93 eV, ε₁ is negative for one polarisation and positive for another, and that is the widest of several such stretches. But to count as hyperbolic it has to be larger in size than ε₂ in both, and no such range is 0.05 eV wide. Within that stretch it comes nearest at 4.68 eV, where ε is 0.56 + 6.0i along a, 0.93 + 5.5i along b and −0.62 + 5.5i along c."]}, "run_times": {"this_property": ["r²SCAN single point with independent-particle optics (14 atoms, 6×6×6 k-mesh, 221 bands, k·p interpolation between the k-points): 4.1 min on 4 vCPUs (AMD EPYC)."]}}